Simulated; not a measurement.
{"formula": "LaFeSn", "space_group": "P4/nmm", "property": "altermagnetism and spin splitting", "method": {"name": "r²SCAN", "program": "dft", "known_error": "Its classing of a given order agreed with a second analysis for all 137 antiferromagnets in our tests, so it is as sure as the calculated order and structure."}, "notes": ["In the calculated order, spins are opposed in half of the Fe–Fe pairs at 3.28 Å and in half at 4.64 Å. The real crystal's pattern can be another.", "The values leave out spin–orbit coupling.", "The remaining notes are on the crystal's structure and ground state.", "r²SCAN puts the magnetic metals Cr, Fe and Co too low in energy beside many of their compounds, so one that has been made can seem unstable, most of all where that element is among its competing phases.", "r²SCAN can give a metal moments that are too large, or that the real one lacks, and can choose the wrong order."], "caution": "The crystal's structure or ground state is in some doubt; see the notes after the results.", "structure": {"origin_choice": 2, "cell": {"a": 4.638, "c": 7.113}, "sites": [["La", "2c", 0.25, 0.25, 0.3025], ["Fe", "2a", 0.75, 0.25, 0], ["Sn", "2c", 0.25, 0.25, 0.7928]], "relaxed_in": "r²SCAN", "starting_structure": "a guess, made by putting other elements into a known structure and scaling its cell"}, "values": {"is_altermagnet": false, "largest_spin_moment_within_a_sphere_μB": 2.83}, "ground_state": {"method": "r²SCAN", "program": "dft", "energy_above_hull_meV_per_atom": 232, "magnetic_order": "antiferromagnetic"}, "notes_on_the_results": {"notes": ["It isn't an altermagnet, since a translation takes one spin's atoms to the other's, which makes the two spins' bands the same at every k-point. None of the orders that were searched is one.", "The remaining notes are on the crystal's structure and ground state.", "In its magnetic order, a distortion strains the crystal by up to 1.6% and shifts atoms by up to 0.06 Å, which is averaged out in the structure that is given."]}}